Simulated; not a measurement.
{"formula": "Ca2Rh5AlB2", "space_group": "P4/mbm", "property": "orbital make-up of the electronic states", "method": {"name": "r²SCAN, with Löwdin's projections of the states", "program": "our DFT code", "known_error": "In our tests on 61 crystals, our DFT code and VASP agreed within 0.05 eV on a centre and 1 point on a share nine times in ten, but another choice of orbitals often changes a share by 10 to 60% of itself, and typically moves a centre by 0.1 eV, or by 0.3 for an early metal's d and 0.7 for a metal's p."}, "notes": ["Our DFT code projects the states on free atoms' orbitals, made orthogonal by Löwdin's method, and our own script averages over energy, so counts and shares are approximate.", "A shell's centre is the mean energy of the middle 80% of its filled states, over all its element's atoms, and its marks are the means around their 10% and 90% points. Its count includes its share of the bonds, so a formally empty shell has one too.", "Energies are from the Fermi level, and states are counted down to −12 eV, or −17 for Al 3p and B 2p. A shell may have gaps between its marks, so its centre is a mean and needn't be a level. Weight in a distant band can pull a mark far out, and the centre too.", "Densities of states are of both spins, and are converged to about 5%, except beside narrow peaks and in dips. Those at the Fermi level are averaged over about 0.1 eV, so beside a steep edge they take in its tail.", "The rest of the states lies in shells that aren't named, such as most elements' outer s, or in no orbital, as between the atoms. Most metals' empty p shells aren't projected on, so their neighbours' counts and shares take in part of that weight.", "The empty d shell of Ca is projected on for the shares, and not for the counts.", "The d shell of Ca is wide enough to take in part of the neighbours' states, so its weight at the Fermi level can be too high."], "structure": {"cell": {"a": 9.621, "c": 2.98}, "sites": [["Ca", "4g", 0.1767, 0.6767, 0], ["Rh", "2c", 0, 0.5, 0.5], ["Rh", "8j", 0.0686, 0.2192, 0.5], ["Al", "2a", 0, 0, 0], ["B", "4g", 0.3764, 0.8764, 0]], "relaxed_in": "r²SCAN", "starting_structure": "a calculated one from the Alexandria database"}, "values": {"filled_shells": {"Rh 4d": {"electrons_per_atom": 8.4, "centre_eV": -2.64, "lower_mark_eV": -4.9, "upper_mark_eV": -1.1}, "Al 3p": {"electrons_per_atom": 2.3, "centre_eV": -3.01, "lower_mark_eV": -5.9, "upper_mark_eV": -0.6}, "B 2p": {"electrons_per_atom": 2.4, "centre_eV": -4.03, "lower_mark_eV": -5.8, "upper_mark_eV": -1.1}}, "states_at_the_fermi_level_per_eV_per_atom": 0.29, "mean_states_per_eV_per_atom_in_ranges_from_the_fermi_level": {"−1.5 to 0 eV": 0.73, "−0.3 to 0 eV": 0.31, "0 to 0.3 eV": 0.28, "0 to 1.5 eV": 0.27}, "shares_at_the_fermi_level_percent": {"Rh 4d": 54, "B 2p": 13, "Al 3p": 9, "Ca 3d": 9, "the rest": 14}, "states_at_the_fermi_level_per_eV_per_atom_of_its_element": {"Ca 3d": 0.13, "Rh 4d": 0.32, "Al 3p": 0.27, "B 2p": 0.2}}, "ground_state": {"method": "r²SCAN", "program": "our DFT code", "energy_above_hull_meV_per_atom": 4, "magnetic_order": "none"}, "notes_on_the_results": {"notes": ["Within 1.5 eV of the Fermi level the density of states, per eV and atom and averaged over about 0.1 eV, is highest (1.61) at −1.45 eV. It stays above half of that from −2.28 to −0.98 eV, which reaches beyond those 1.5 eV. Within 1.5 eV of the Fermi level it is lowest (0.19) at +0.35 eV."]}, "run_times": {"this_property": ["Our DFT code, r²SCAN single point with density of states, 2 runs (20 atoms, 192 k-points, 1,078-point k-mesh for the density of states): 32 s each on 16 vCPUs (AMD EPYC).", "Of these, the runs added for the analysis of the shells (methods run: r²SCAN) used 8.5 vCPU-minutes.", "Of these, the runs added for the analysis of the Fermi level (methods run: r²SCAN) used 8.5 vCPU-minutes.", "A calculation may also rest on runs that weren't added for it."]}}